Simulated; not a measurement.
{"material": "amorphous Ge₁₂As₅Se₈₃", "family": "selector and phase-change alloys", "design": {"base": "Se", "second": "Ge", "second_percent": 12, "third": "As", "third_percent": 5, "fourth": null, "fourth_percent": 0}, "nominal_atomic_percent": {"As": 5.0, "Ge": 12.0, "Se": 83.0}, "method": "One cell of this glass, which learned potentials quenched from the melt and DFT then relaxed. One cell's values scatter about the glass's. The melts were cooled under a load, which was chosen to bring six trial glasses near their measured densities. So fast a quench leaves more disorder than a real glass has, and the composition may really crystallise or unmix. VASP then calculated the cells in r²SCAN+rVV10 at one k-point, without spin. A cell counts as relaxed if no force is over 0.15 eV/Å. A learned potential proposes how the ions follow a strain or a field, and directions in which it slides are pinned. That can leave one cell's modulus a fifth too high. The moduli are Voigt's averages, an upper bound. Neighbours are counted within 0.4 Å of the sum of their covalent radii but not across four-membered rings, and their means are over the atoms. The mean bond length averages each kind of bond's median. The formation energy is from the elements' crystals and molecules, whose runs had their own cutoff and k-meshes, with no correction. The electrons' responses are plain r²SCAN's. The spectrum is of independent electrons on a finer mesh, with the empty bands raised by HSE06's shift. Tauc's line is fitted where α is 100,000 to 400,000 per cm. The index is at 1550 nm, from that spectrum alone. The index leaves out the defects' absorption, below the Tauc gap or under 0.25 eV in r²SCAN. A nearly gapless cell's index can be a fifth from the others'.", "check_against_measurements": {"summary": "Against measurements on chalcogenide films and glasses, this method's mean error, and its root-mean-square error in a change, were: density 3% low and 4% (32 cases, and 1 with no value); Young's modulus 14% low and 20% (32 cases); index 7% high and 11% (18 cases); dielectric constant κ 4% high and 24% (8 cases, and 2 with no value); Tauc gap 22% low and 29% (27 cases). Over amorphous materials of all sorts, they were 1% high and 2% for 50 bond lengths, and 1% high and 13% for 53 coordination numbers. Between like materials the Tauc gap did no better than predicting no change. There were too few cases to judge dielectric constant κ. No formation energy or thermal conductivity was compared.", "properties": {"density": {"bar": "met", "least_change_taken_as_resolved": "10%"}, "Young's modulus": {"bar": "missed, with an error in a change of 20%, against a bar of 13% and 44% for predicting no change", "least_change_taken_as_resolved": "22%"}, "refractive index": {"bar": "missed, with an error in a change of 11%, against a bar of 3.5% and 22% for predicting no change", "least_change_taken_as_resolved": "13%"}, "mean bond length": {"bar": "missed, with an error in a change of 2.7% among films, against a bar of 2% and 22% for predicting no change", "least_change_taken_as_resolved": "4%"}, "mean coordination number": {"bar": "missed, with an error in a change of 13% (15% among films), against a bar of 10% and 69% for predicting no change", "least_change_taken_as_resolved": "17%"}}, "failed": {"Tauc gap, between like materials": "an error in a change of 29%, against a bar of 9% and 24% for predicting no change"}}, "atoms_in_the_cell": {"As": 6, "Ge": 12, "Se": 84}, "density_g_per_cm3": 4.262, "youngs_modulus_gpa": 16.006, "mean_coordination": 2.294, "mean_bond_length_angstrom": 2.382, "formation_energy_ev_per_atom": -0.031, "bulk_modulus_gpa": 12.317, "shear_modulus_gpa": 6.236, "failures": [], "structure_from_the_learned_potential": {"cubic_cell_side_angstrom": 14.491, "positions_angstrom": {"As": [[10.792, 11.429, 12.158], [0.554, 7.33, 1.402], [2.424, 13.303, 1.823], [11.505, 0.15, 5.183], [14.062, 12.219, 3.548], [6.195, 1.676, 12.467]], "Ge": [[6.785, 4.595, 0.367], [5.68, 5.302, 6.478], [2.506, 11.896, 10.68], [10.881, 10.806, 2.72], [8.443, 0.643, 3.88], [13.659, 1.857, 12.184], [2.252, 5.884, 6.915], [13.66, 8.068, 3.843], [10.914, 6.495, 5.861], [11.525, 7.953, 0.454], [8.622, 4.889, 8.172], [8.694, 4.161, 11.882]], "Se": [[3.199, 1.948, 3.864], [6.207, 9.731, 2.912], [9.078, 11.636, 4.07], [13.374, 1.579, 5.657], [4.663, 11.618, 0.05], [7.49, 10.623, 12.344], [13.821, 5.019, 10.377], [7.576, 6.554, 1.473], [10.009, 4.112, 13.883], [8.142, 5.534, 3.547], [7.997, 13.148, 2.654], [13.089, 12.093, 12.397], [1.296, 9.86, 11.067], [8.175, 14.456, 6.172], [6.649, 3.169, 6.143], [12.036, 8.182, 11.466], [9.627, 9.848, 6.948], [5.79, 11.894, 6.118], [2.105, 6.621, 14.01], [2.929, 2.362, 6.239], [11.736, 6.243, 2.108], [6.62, 5.142, 12.536], [6.98, 11.772, 14.36], [10.0, 13.039, 13.793], [2.225, 13.389, 12.474], [12.865, 1.007, 14.245], [14.049, 9.816, 7.291], [9.595, 7.402, 4.053], [10.684, 12.606, 10.045], [13.801, 0.209, 10.453], [1.23, 2.971, 12.632], [7.362, 6.724, 7.378], [1.213, 3.906, 5.974], [13.157, 6.102, 5.268], [7.108, 8.349, 12.633], [4.532, 8.871, 9.998], [3.837, 13.177, 5.877], [0.47, 14.334, 2.816], [8.106, 10.108, 8.72], [3.167, 0.942, 0.655], [4.431, 9.64, 1.424], [5.014, 0.566, 3.753], [7.292, 2.943, 8.408], [1.212, 10.848, 2.506], [10.518, 1.666, 3.569], [4.641, 2.959, 11.126], [9.886, 9.587, 0.941], [10.683, 0.714, 13.297], [8.394, 2.834, 0.557], [3.477, 1.275, 9.949], [1.408, 7.075, 8.797], [1.368, 2.423, 0.401], [5.313, 14.439, 9.408], [2.967, 7.346, 5.184], [13.873, 6.786, 11.933], [10.751, 7.956, 7.795], [10.477, 7.2, 12.919], [1.57, 13.144, 8.845], [4.082, 5.197, 8.227], [13.714, 5.351, 1.155], [1.513, 12.002, 14.485], [8.269, 1.934, 11.212], [6.754, 2.049, 2.968], [9.651, 5.566, 10.214], [12.321, 12.448, 1.865], [4.758, 8.259, 12.222], [13.747, 10.813, 10.509], [8.49, 12.34, 9.313], [0.131, 1.826, 8.962], [4.576, 4.144, 1.099], [12.203, 3.526, 11.224], [13.69, 8.901, 0.158], [11.772, 9.554, 4.52], [4.755, 5.931, 4.416], [4.041, 6.472, 0.795], [4.687, 11.221, 9.95], [0.777, 9.266, 5.375], [12.773, 2.566, 7.727], [10.213, 4.325, 6.469], [5.336, 9.845, 5.114], [10.172, 0.801, 7.093], [13.702, 7.765, 8.358], [5.918, 13.944, 11.639], [2.149, 11.913, 6.95]]}}, "structure_relaxed_by_dft": {"cubic_cell_side_angstrom": 14.58, "positions_angstrom": {"As": [[10.88, 11.471, 12.225], [0.396, 7.705, 1.694], [2.458, 13.313, 1.642], [11.544, 0.081, 5.355], [14.315, 12.199, 3.588], [6.209, 1.6, 12.502]], "Ge": [[6.836, 4.606, 0.395], [5.755, 5.296, 6.569], [2.544, 11.881, 10.643], [10.931, 10.913, 2.685], [8.516, 0.641, 3.915], [13.675, 1.916, 12.313], [2.294, 5.902, 6.87], [13.529, 8.116, 3.978], [10.846, 6.542, 5.95], [11.561, 8.083, 0.413], [8.662, 4.845, 8.282], [8.709, 4.218, 11.993]], "Se": [[3.24, 1.995, 3.897], [6.27, 9.857, 2.791], [9.084, 11.688, 4.004], [13.461, 1.488, 5.79], [4.731, 11.743, 14.459], [7.637, 10.705, 12.351], [13.909, 5.026, 10.469], [7.645, 6.578, 1.487], [10.058, 4.181, 13.98], [8.308, 5.493, 3.506], [8.006, 13.263, 2.647], [13.194, 12.123, 12.469], [1.273, 9.886, 11.083], [8.252, 14.495, 6.196], [6.663, 3.141, 6.214], [12.265, 8.21, 11.559], [9.385, 9.802, 6.967], [5.791, 12.044, 6.046], [2.2, 6.846, 14.497], [2.843, 2.284, 6.268], [11.767, 6.367, 2.086], [6.623, 5.182, 12.667], [7.073, 11.89, 14.314], [10.206, 13.003, 14.007], [2.302, 13.434, 12.434], [12.899, 1.044, 14.381], [14.032, 9.813, 7.222], [9.602, 7.475, 4.092], [10.695, 12.773, 10.188], [13.846, 0.239, 10.599], [1.133, 3.062, 12.793], [7.43, 6.71, 7.497], [1.215, 3.907, 6.011], [13.121, 6.17, 5.353], [7.244, 8.421, 12.744], [4.537, 8.833, 10.2], [3.78, 13.257, 5.819], [0.551, 14.314, 2.742], [8.109, 10.18, 8.905], [3.132, 0.936, 0.571], [4.502, 9.786, 1.282], [5.045, 0.611, 3.686], [7.317, 2.901, 8.489], [1.387, 10.853, 2.5], [10.645, 1.554, 3.614], [4.665, 2.887, 11.142], [9.896, 9.695, 0.917], [10.722, 0.616, 13.454], [8.466, 2.857, 0.572], [3.53, 1.208, 9.927], [1.441, 7.137, 8.744], [1.302, 2.375, 0.451], [5.406, 14.557, 9.321], [3.104, 7.368, 5.169], [14.071, 6.774, 12.024], [10.763, 8.076, 7.819], [10.646, 7.223, 12.958], [1.6, 13.174, 8.844], [4.084, 5.216, 8.247], [13.869, 5.625, 1.281], [1.592, 12.041, 14.348], [8.308, 1.995, 11.297], [6.844, 2.1, 3.017], [9.679, 5.597, 10.307], [12.504, 12.504, 1.968], [4.878, 8.409, 12.46], [13.853, 10.935, 10.52], [8.516, 12.435, 9.387], [0.121, 1.839, 9.104], [4.63, 4.155, 1.163], [12.244, 3.58, 11.336], [13.69, 9.142, 0.247], [11.676, 9.637, 4.559], [4.911, 5.969, 4.474], [4.175, 6.547, 1.03], [4.715, 11.167, 9.928], [0.685, 9.291, 5.321], [12.886, 2.581, 7.809], [10.247, 4.343, 6.532], [5.399, 9.998, 4.987], [10.177, 0.893, 7.163], [13.796, 7.784, 8.396], [5.992, 14.005, 11.562], [2.144, 11.972, 6.907]]}}, "run_times": ["melt and quench on a learned NEP in LAMMPS, and an anneal on PET-MAD-S 1.6, 6 runs (97 to 102 atoms): 839 to 1,099 s each on 4 vCPUs (AMD EPYC).", "r²SCAN+rVV10 relaxation in VASP, 6 runs (97 to 102 atoms): 472 to 1,533 s each on 16 vCPUs (AMD EPYC, Intel Xeon).", "r²SCAN response to a field in VASP, 4 runs (97 to 102 atoms): 1,685 to 1,983 s each on 16 vCPUs (AMD EPYC).", "r²SCAN+rVV10 force constants in VASP, 4 runs (97 to 102 atoms): 505 to 876 s each on 16 vCPUs (AMD EPYC, Intel Xeon).", "r²SCAN+rVV10 elastic constants in VASP, 6 runs (97 to 102 atoms): 656 to 1,547 s each on 16 vCPUs (AMD EPYC, Intel Xeon).", "HSE06 levels in VASP, 4 runs (97 to 102 atoms): 211 to 247 s each on 16 vCPUs (AMD EPYC, Intel Xeon).", "r²SCAN optical spectrum in VASP, 4 runs (97 to 102 atoms): 458 to 760 s each on 16 vCPUs (AMD EPYC)."]}